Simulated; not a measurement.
{"formula": "K2NaOI", "space_group": "P4/mmm", "property": "effective masses", "method": {"name": "r²SCAN+rVV10 without spin–orbit coupling or phonons, as the bare bands' conductivity masses, averaged over each edge's carriers at 300 K", "program": "The DFT code and BoltzTraP2 26.3.1", "known_error": "In our tests against HSE06 with spin–orbit coupling, r²SCAN's mean masses were 8% off for the electrons of 12 semiconductors and 13% off for the holes of nine, which were mostly too light."}, "notes": ["A carrier's mass is the harmonic mean over directions.", "The distance to the next band is the least at one k-point, among the states within 0.1 eV of the edge.", "Spin–orbit coupling on its heavy atoms can change the masses markedly.", "Values are capped at 50 mₑ. A heavier mass is only rough, and the interpolation's noise can make it far too light.", "The remaining notes are on the crystal's structure and ground state.", "The gap in r²SCAN+rVV10 is typically 20 to 30% too narrow, by our tests."], "structure": {"cell": {"a": 5.367, "c": 4.562}, "sites": [["K", "2e", 0, 0.5, 0.5], ["Na", "1a", 0, 0, 0], ["O", "1b", 0, 0, 0.5], ["I", "1c", 0.5, 0.5, 0]], "relaxed_in": "r²SCAN+rVV10", "starting_structure": "a calculated one from the Alexandria database"}, "values": {"electron_mass_mₑ": 0.37, "electron_masses_by_direction_mₑ": {"in the ab plane": 0.34, "along c": 0.46}, "electron_density_of_states_mass_mₑ": 0.37, "effective_density_of_conduction_states_at_300_K_per_cm3": 5.6e+18, "conduction_bottom_at": "Γ", "distance_to_the_next_conduction_band_eV": 1.43, "hole_mass_mₑ": 2.4, "hole_masses_by_direction_mₑ": {"in the ab plane": 1.6, "along c": "over 50"}, "hole_density_of_states_mass_mₑ": 7.7, "effective_density_of_valence_states_at_300_K_per_cm3": 5.4e+20, "valence_top_at": "Γ", "distance_to_the_next_valence_band_eV": 0.0}, "ground_state": {"method": "r²SCAN+rVV10", "program": "dft", "energy_above_hull_meV_per_atom": 49, "magnetic_order": "none"}, "notes_on_the_results": {"notes": ["Holes, whose edge lies at Γ: 1.61 mₑ in the ab plane and 100 along c, with a harmonic mean of 2.40. Their density-of-states mass, with all bands and valleys, is 7.74 mₑ. Two bands meet at the edge, to within 5 meV."]}, "run_times": {"this_property": ["r²SCAN+rVV10 single point with band energies, 4 runs (5 atoms, 72 k-points): from 7 s (bands at 1 k-point) to 17 s (bands at 205 k-points) on 4 vCPUs (Intel Xeon), summing to 50 s.", "r²SCAN+rVV10 single point with band energies, 3 runs (5 atoms, 72 k-points): from 7 s (bands at 320 k-points) to 8 s (bands at 249 k-points) on 16 vCPUs (Intel Xeon), summing to 22 s.", "BoltzTraP2, band interpolation and Boltzmann transport (5 atoms, 4 bands, 533 irreducible k-points): 20 s on 4 vCPUs (AMD EPYC).", "Together these used 11 vCPU-minutes."]}}